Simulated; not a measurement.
{"formula": "PaPuVO6", "space_group": "P-31c", "property": "effective masses", "method": {"name": "r²SCAN without spin–orbit coupling or phonons, as the bare bands' conductivity masses, averaged over each edge's carriers at 300 K", "program": "The DFT code and BoltzTraP2 26.3.1"}, "notes": ["A carrier's mass is the harmonic mean over directions.", "The distance to the next band is the least at one k-point, among the states within 0.1 eV of the edge.", "A density-of-states mass is that of one band with both spins which would hold as many carriers.", "The moments are held in their order, which a real crystal may have lost at 300 K. Another order, even of nearly the same energy, can halve or double a heavy mass.", "In reality an actinide's 5f bands are much changed by spin–orbit coupling and by correlation, which are left out, so the figures for any edge that is made of them are only a rough guide.", "Coordinates of k are in the reciprocal axes of the conventional cell.", "The remaining notes are on the crystal's structure and ground state.", "Few compounds of Pa have been made, so a missing competing phase is likelier than usual.", "A partly filled 5f shell has several states in r²SCAN, and a calculation can end in one that is up to 0.1 eV per atom above the lowest, with another gap and another ranking of the magnetic orders.", "r²SCAN puts the filled 5f levels of plutonium too high and the empty ones too low, so the real gap may be much wider than r²SCAN's, as it was by 1.5 to 2 eV in our tests of three dioxides.", "The ground state's two gaps alone don't show whether spin–orbit coupling has inverted the bands.", "r²SCAN can choose the wrong magnetic order, or give one to a crystal that really has none."], "caution": "Some of these results are doubtful; see the notes after them.", "structure": {"cell": {"a": 5.413, "c": 9.704}, "sites": [["Pa", "2c", "1/3", "2/3", 0.25], ["Pu", "2b", 0, 0, 0], ["V", "2d", "2/3", "1/3", 0.25], ["O", "12i", 0.0259, 0.3572, 0.637]], "relaxed_in": "r²SCAN", "starting_structure": "a calculated one from the Alexandria database"}, "values": {"electron_mass_mₑ": 4.3, "electron_masses_by_direction_mₑ": {"in the ab plane": 3.9, "along c": 5.4}, "electron_density_of_states_mass_mₑ": 2.8, "effective_density_of_conduction_states_at_300_K_per_cm3": 1.2e+20, "conduction_bottom_at": "Γ", "distance_to_the_next_conduction_band_of_its_spin_eV": 0.0, "distance_to_the_conduction_bottom_of_the_other_spin_eV": 1.2, "hole_mass_mₑ": 6.6, "hole_masses_by_direction_mₑ": {"in the ab plane": 11, "along c": 3.8}, "hole_density_of_states_mass_mₑ": 9.7, "effective_density_of_valence_states_at_300_K_per_cm3": 7.6e+20, "valence_top_at": "near k = (0.17, 0.17, 0.08)", "distance_to_the_next_valence_band_of_its_spin_eV": 0.0, "distance_to_the_valence_top_of_the_other_spin_eV": 1.92}, "ground_state": {"method": "r²SCAN", "program": "dft", "energy_above_hull_meV_per_atom": 148, "magnetic_order": "ferromagnetic"}, "notes_on_the_results": {"notes": ["The valence band comes within 0.02 eV of its top at a point near k = (0.27, 0.03, 0.06) too.", "HSE06 puts the valence top at Γ, so the holes' masses may differ from these.", "The gap of these bands, 0.16 eV, is well under HSE06's, 1.41, so their edges may be other states than the real ones, or have other shapes.", "The real crystal may be a metal, without these band edges.", "The remaining notes are on the crystal's structure and ground state.", "The ground state's moments on plutonium are the spins alone, without the orbital moments that spin–orbit coupling brings. The real moments on plutonium, and their order, may be quite different, or they may vanish."], "on_the_method": {"known_error": "We have no test on magnets or on bands as narrow as its electrons' and holes', whose masses depend strongly on the functional, and whose real carriers often hop as small polarons."}}, "run_times": {"this_property": ["r²SCAN single point with band energies, 6 runs (18 atoms, 192 k-points, spin-polarised): from 23 s (bands at 86 k-points) to 2.2 min (bands at 320 k-points) on 16 vCPUs, summing to 7.1 min.", "BoltzTraP2, band interpolation and Boltzmann transport (18 atoms, 8 bands, 268 irreducible k-points): 6 s on 4 vCPUs (AMD EPYC).", "Together these used 1.9 vCPU-hours."]}}